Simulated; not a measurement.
{"formula": "TiNi4Pt", "space_group": "F-43m", "property": "orbital make-up of the electronic states", "method": {"name": "r²SCAN, with Löwdin's projections of the states", "program": "our DFT code", "known_error": "In our tests on 61 crystals, our DFT code and VASP agreed within 0.05 eV on a centre and 1 point on a share nine times in ten, but another choice of orbitals often changes a share by 10 to 60% of itself, and typically moves a centre by 0.1 eV, or by 0.3 for an early metal's d and 0.7 for a metal's p."}, "notes": ["Our DFT code projects the states on free atoms' orbitals, made orthogonal by Löwdin's method, and our own script averages over energy, so counts and shares are approximate.", "A shell's centre is the mean energy of the middle 80% of its filled states, over all its element's atoms, and its marks are the means around their 10% and 90% points. Its count includes its share of the bonds, so a formally empty shell has one too.", "Energies are from the Fermi level, and states are counted down to −12 eV, or −17 for Ti 3d. A shell may have gaps between its marks, so its centre is a mean and needn't be a level. Weight in a distant band can pull a mark far out, and the centre too.", "Densities of states are of both spins, and are converged to about 5%, except beside narrow peaks and in dips. Those at the Fermi level are averaged over about 0.1 eV, so beside a steep edge they take in its tail.", "The rest of the states lies in shells that aren't named, such as most elements' outer s, or in no orbital, as between the atoms. Most metals' empty p shells aren't projected on, so their neighbours' counts and shares take in part of that weight.", "These states are calculated without spin–orbit coupling, which would split Pt 5d."], "caution": "The crystal's structure or ground state is in some doubt; see the notes after the results.", "structure": {"cell": {"a": 6.596}, "sites": [["Ti", "4a", 0, 0, 0], ["Ni", "16e", 0.6245, 0.6245, 0.6245], ["Pt", "4c", 0.25, 0.25, 0.25]], "relaxed_in": "r²SCAN", "starting_structure": "a calculated one from the Alexandria database"}, "values": {"filled_shells": {"Ti 3d": {"electrons_per_atom": 2.9, "centre_eV": -2.35, "lower_mark_eV": -5.2, "upper_mark_eV": -0.5}, "Ni 3d": {"electrons_per_atom": 8.8, "centre_eV": -2.06, "lower_mark_eV": -4.2, "upper_mark_eV": -0.5}, "Pt 5d": {"electrons_per_atom": 9.0, "centre_eV": -3.58, "lower_mark_eV": -5.2, "upper_mark_eV": -0.9}}, "states_at_the_fermi_level_per_eV_per_atom": 0.71, "mean_states_per_eV_per_atom_in_ranges_from_the_fermi_level": {"−1.5 to 0 eV": 1.99, "−0.3 to 0 eV": 1.02, "0 to 0.3 eV": 0.64, "0 to 1.5 eV": 0.66}, "shares_at_the_fermi_level_percent": {"Ni 3d": 60, "Ti 3d": 15, "Pt 5d": 15, "the rest": 11}, "states_at_the_fermi_level_per_eV_per_atom_of_its_element": {"Ti 3d": 0.64, "Ni 3d": 0.63, "Pt 5d": 0.62}}, "ground_state": {"method": "r²SCAN", "program": "our DFT code", "energy_above_hull_meV_per_atom": 48, "magnetic_order": "ferromagnetic"}, "notes_on_the_results": {"notes": ["Within 1.5 eV of the Fermi level the density of states, per eV and atom and averaged over about 0.1 eV, is highest (2.85) at −0.95 eV. It stays above half of that from −1.73 to −0.28 eV, which reaches beyond those 1.5 eV. Within 1.5 eV of the Fermi level it is lowest (0.41) at +1.45 eV.", "The remaining notes are on the crystal's structure and ground state.", "DFT often gives a metal weak moments that the real one lacks, so this one's may not be real."]}, "run_times": {"this_property": ["Our DFT code, r²SCAN single point with density of states (6 atoms, 9×9×9 k-mesh, 17×17×17 k-mesh for the density of states, spin-polarised): 64 s on 4 vCPUs (AMD EPYC)."]}}